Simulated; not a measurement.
{"formula": "BiPtGaO6", "space_group": "P-31c", "property": "band gap", "method": {"name": "HSE06, without phonons or spin–orbit coupling, but for the values that name the coupling", "program": "dft", "known_error": "We have no test on such crystals, and in our tests on nine compounds of Pd, Pt or Ir without moments, none an oxide, fluoride or chloride, HSE06 missed the measured gap by 0.3 eV on average, either way."}, "notes": ["HSE06's band edges were sought on its k-mesh, at points where the ground state's bands lie at or near their edges, and where its own levels pointed to a narrower gap. So a place that symmetry doesn't fix is usually taken from those bands, and is only rough.", "The change that spin–orbit coupling makes to the gap is from HSE06 made self-consistent with it.", "Coordinates of k are in the reciprocal axes of the conventional cell."], "caution": "Some of these results are doubtful; see the notes after them.", "structure": {"cell": {"a": 5.127, "c": 9.09}, "sites": [["Bi", "2b", 0, 0, 0], ["Pt", "2c", "1/3", "2/3", 0.25], ["Ga", "2d", "2/3", "1/3", 0.25], ["O", "12i", -0.0034, 0.3525, 0.1319]], "relaxed_in": "r²SCAN", "starting_structure": "a calculated one from the Alexandria database"}, "values": {"band_gap_eV": 0.1, "gap_type": "indirect", "valence_top_at": "near k = (0.54, −0.07, 0.35)", "conduction_bottom_at": "Γ", "least_direct_gap_eV": 0.61, "least_direct_gap_at": "Γ", "band_gap_with_spin_orbit_eV": 0.13, "least_direct_gap_with_spin_orbit_eV": 0.45}, "ground_state": {"method": "r²SCAN", "program": "dft", "energy_above_hull_meV_per_atom": 87, "band_gap_eV": 0.0, "band_gap_with_spin_orbit_eV": 0.0, "magnetic_order": "none"}, "notes_on_the_results": {"notes": ["In so narrow a gap the coupling may have inverted the bands, which this calculation doesn't check.", "The remaining notes are on the crystal's structure and ground state.", "Spin–orbit coupling takes the ground state's density of states at the Fermi level from 0.14 to 0.17 per eV per atom."]}, "run_times": {"this_property": ["HSE06 single point with band energies, 2 runs (18 atoms, 75 k-points, bands at 3 k-points): 34 to 38 s each on 16 vCPUs.", "HSE06 single point (18 atoms, 75 k-points): 21 s on 16 vCPUs (AMD EPYC).", "HSE06+SOC single point with band energies, 2 runs (18 atoms, 75 k-points): 3.3 min (bands at 2 k-points) and 3.4 min (bands at 3 k-points) on 32 vCPUs (AMD EPYC).", "Together these used 4.0 vCPU-hours."]}}